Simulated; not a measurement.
{"subject": "SnO₂ with Br on 3.12% of the O sites (1.7×10²¹ cm⁻³)", "series": ["Dopants on 3.12% of the O sites of SnO₂ (1.7×10²¹ cm⁻³)", "Br on O in SnO₂"], "host": {"name": "SnO₂", "space_group": "P4_2/mnm", "conventional_vectors_ang": {"a": [4.759, 0.0, 0.0], "b": [0.0, 4.759, 0.0], "c": [0.0, 0.0, 3.201]}, "about": "Its lattice was relaxed beforehand in our DFT code, with r²SCAN.", "conduction_edge_at": "Γ", "valence_edge_at": "Γ"}, "cell": {"about": "One neutral dopant in a periodic cell with the undoped lattice, so the dopants form an ordered array, all of them substitutional, with no pairs, clusters or compensating defects. It doesn't show whether so much can be dissolved, or how much of it would be active in a real sample. In particular, one neutral dopant can't form a negative DX centre by taking another's electron.", "formula": "Sn16O31Br", "nearest_dopants_apart_ang": 9.3, "vectors_ang": [[4.759, 4.759, 6.402], [-4.759, 4.759, -6.402], [-4.759, -4.759, 6.402]]}, "structure": {"method": "r²SCAN in VASP 6.6.1 (our patched build), on a k-mesh of 3×3×3, through Γ, with our own optimiser. PBEsol first relaxed 6 starts with no symmetry in a cell of 72 atoms: the dopant on its site, with its neighbours moved out or in, with a bond broken in either of two ways, and shaken. r²SCAN then relaxed the lowest few there, each with the symmetry that it nearly had, and the best once more with no symmetry and a bond stretched. The lowest, and up to three others that might be lower at this concentration, were then relaxed in this cell. A form with less symmetry is taken only if it's lower by about 0.03 eV. In r²SCAN, a dopant whose valence differs from the replaced atom's began with a moment, and unless one is given lost it, or was lower without it. A hybrid's own relaxation, which wasn't run, might trap a carrier that this leaves free.", "site": "O site, beside 3 Sn", "point_group": "m", "keeps_the_site's_symmetry": false, "dopant's_move_ang": 0.42, "bonds_ang": ["Sn 2.429", "Sn 2.486", "Sn 2.486"], "the_replaced_atom's_bonds_ang": ["Sn 2.058", "Sn 2.067", "Sn 2.067"], "atoms_near_the_dopant_ang": ["Br 0.000 0.000 0.000", "Sn -2.032 -1.330 0.000", "Sn 0.908 1.516 1.748", "Sn 0.909 1.516 -1.748", "O -0.868 -2.137 -1.567", "O -0.868 -2.137 1.567", "O 1.622 2.294 0.000", "O 2.291 -0.038 1.633", "O 2.291 -0.038 -1.633", "O 1.634 -2.539 0.000", "O -2.616 -0.153 1.573", "O -2.616 -0.153 -1.573", "O -0.165 0.351 3.123", "O -0.165 0.351 -3.123", "O -0.729 2.731 1.604", "O -0.729 2.731 -1.604", "Sn 3.108 -1.086 0.000", "Sn -1.633 -1.058 3.145", "Sn -1.633 -1.058 -3.145", "O -3.151 2.237 0.000", "Sn 0.699 -3.483 -1.598", "Sn 0.699 -3.483 1.598", "Sn -1.678 3.663 0.000"], "other_forms": [{"energy_over_it_eV": 0.04, "site": "O site, beside 3 Sn", "point_group": "mm2", "keeps_the_site's_symmetry": true, "dopant's_move_ang": 0.07, "bonds_ang": ["Sn 2.415", "Sn 2.466", "Sn 2.466"]}], "notes": ["Another site or form lies close, and the other methods might prefer it."]}, "lattice_strain": {"method": "r²SCAN in VASP 6.6.1 (our patched build): the doped cell's stress, less the undoped cell's and corrected for the plane waves' cutoff and the forces left on its atoms, over the host's stiffness. This is the strain that would free the cell, to first order, averaged over the dopant's orientations. It includes the free carriers' own effect. The bands below are at the undoped lattice, and the gap's further change is the undoped host's under this strain, in r²SCAN.", "known_error": "Against measured lattices, for 17 dopants in Si, Ge, diamond, GaAs, GaSb and two oxides, the median error in the strain over the dopants' density was 0.25 Å³, or 9%, with every sign right, which passed our check. In those oxides, Nb's in SrTiO₃ was 1% too large, and Sn's in In₂O₃ 37% too small. It has no layered host.", "mean_linear_strain_percent": 1.263, "by_axis_percent": {"across c": 1.428, "along c": 0.935}, "linear_strain_over_the_dopants'_density_ang3": 7.33, "gap's_further_change_eV": -0.426}, "bands": {"method": "Each method is a self-consistent run in VASP 6.6.1 (our patched build) on the structure above, with a Gaussian smearing of 0.08 eV and no spin–orbit coupling. Our own script unfolds its orbitals by projecting them on the host's Bloch states. A doped cell's band edge is where most of the weight of the host's edge state has gone, so the dopant's own states may lie in the gap beyond it. Where the dopant splits degenerate states, an edge or valley is the mean of those that fold onto one k-point of the cell. Changes are from the same cell with no dopant, and an edge's own shift is against the mean potential at the cores of the host's atoms beyond the dopant's neighbours. A share on an atom is that of the weight within all the atoms' spheres. Carriers count as free where over half of their orbital (or 35%, if that gives a whole number of them) lies on the host's few states nearest the edge, or nearly all on its nearest dozen, and the edge itself holds some. Two filled orbitals that share one such state evenly count as one. The plane waves reach 430 eV, with the PAW files Br_GW, O_GW and Sn_d. The undoped host's Fermi surface for that many carriers comes from fine k-meshes of its primitive cell, in the same method, at 0 K, and gives the rigid bands' values. The unfolded band's shift and slope at one pair of k-points then give the values with the dopant, and those with the same carriers in a uniform background in its place. Those points lie away from the array's Bragg planes, on HSE06's surface for the nearest of 0.5, 1, 2 or 3 carriers in the cell. An ordered array also slows an orbital just by mixing in the host's states that it folds nearby, as a random alloy wouldn't. So the slope is divided by that which the same mixture of up to 14 of the nearest would have in the rigid bands. The Fermi level and the edges keep the array's repulsion between those states, except among nearly level ones, whose mean is taken. The optical mass is ne²/ε₀ωp², with ωp unscreened, so a measured plasma edge lies lower by about √ε∞. It has no enhancement by phonons. None of these functionals has the carriers' dynamical screening, which narrows a real doped crystal's gap, and only the hybrid has part of their exchange. The absorption edge is the lowest vertical transition that the carriers don't block, whether or not it's allowed, with no excitons or band tails. The band that holds no carriers is taken to shift as its edge does. The array folds host states near the conduction edge onto each other, and the dopant's self-consistent potential mixes them. The scattering potential is the root-mean-square matrix element between those that first become nearly level, about 1.90 eV from the edge and 0.82 Å⁻¹ apart, times the cell's volume. Where a second band is nearly level at the same wavevector, the mean includes the element with it too, which may be zero by symmetry. In the Born approximation the rate of scattering between them goes as its square. It isn't a mobility, and says nothing of scattering between other states. It's left out where the dopant mixes them strongly with further levels.", "known_error": "The masses missed our check against measured plasma energies: for 10 pairs of host and dopant, HSE06's median error was 32%, and the meta-GGAs' 19 to 34%. In HSE06, Mo in In₂O₃ got no mass, and counts as a miss. P in Ge was within 1%, Sn in In₂O₃ about 10% too light, C in GaAs 45% too heavy, and Nb in SrTiO₃ 65% too light. Two labs' masses for Al in ZnO themselves differ by a factor of 1.8. The rise of the absorption edge, or of the Fermi level over the valence edge, missed our check: for 10 donors in oxides and GaN, HSE06's was always above the measured one, by a median of 0.24 eV, or 82%, and the meta-GGAs' by 0.23 to 0.29 eV. It had the right order in 39 of the 41 pairs of one lab's samples that differ by over 0.05 eV. The gap's narrowing by carriers missed our check: for Si in β-Ga₂O₃ and Zn in GaAs, HSE06 gave only about 12% of that inferred from measurements, and the meta-GGAs about 5%. In our tests on F in ZnO and Al in Si, a cutoff of 620 eV with finer grids moved the meta-GGAs' change of gap, Fermi level and mass by at most 1%. For Al in 54 atoms of Si, a finer k-mesh moved HSE06's by 3%, 1% and under 1%. The array's shape matters. For 147 dopants in two shapes of cell, scaled to one concentration, r²SCAN's change of gap differed by a median of 0.012 eV (28% of it), and for one in ten by over 0.04 eV, or more than its own size. Between two shapes of cell, for 120 donors and acceptors in r²SCAN, the dopant's effect on the Fermi level differed by a median of 0.006 eV (2% of its depth), and for one in ten by over 0.04 eV (9%). Its effect on the mass differed by under 4% of the mass for nine in ten.", "HSE06, a screened hybrid": {"k_mesh": "2×2×2, shifted off Γ", "spin": "It was run without spin.", "outcome": "Each dopant gives 1 free electron to the host's conduction band, or 1.7×10²¹ cm⁻³.", "undoped_gap_eV": 2.827, "gap_change_eV": -0.183, "conduction_edge": {"shift_eV": -0.166, "weight_kept_percent": 97, "on_the_dopant_percent": 1.9}, "valence_edge": {"shift_eV": 0.017, "weight_kept_percent": 75, "on_the_dopant_percent": 11.0, "split_between": [{"shift_eV": -0.426, "weight_percent": 14}, {"shift_eV": 0.017, "weight_percent": 75}]}, "free_electrons": {"with_the_dopant": {"fermi_level_above_the_conduction_edge_eV": 1.626, "fermi_level_above_the_valence_edge_eV": 4.27, "absorption_edge's_rise_eV": 1.676, "optical_mass_in_electron_masses": 0.435, "unscreened_plasma_energy_eV": 2.34}, "undoped_in_a_uniform_background": {"gap_change_eV": -0.156, "fermi_level_above_the_conduction_edge_eV": 1.672, "absorption_edge's_rise_eV": 1.749, "optical_mass_in_electron_masses": 0.418, "unscreened_plasma_energy_eV": 2.38}, "undoped_with_rigid_bands": {"fermi_level_above_the_conduction_edge_eV": 1.62, "absorption_edge's_rise_eV": 1.853, "optical_mass_in_electron_masses": 0.43, "optical_mass_by_axis": {"across c": 0.463, "along c": 0.376}, "unscreened_plasma_energy_eV": 2.35, "states_at_the_fermi_level_per_eV_cm3": 2.1e+21}}, "band_at_the_fermi_surface": {"slope_over_the_undoped_band's": 0.99, "with_only_the_seven_nearest_put_down_to_the_array": 0.99, "with_the_array's_own_slowing": 0.98, "weight_kept_percent": 94, "on_the_dopant_percent": 2.2, "mostly_in_its_shell": "p", "on_the_replaced_atom_when_undoped_percent": 1.5}, "scattering_potential_for_electrons_eV_ang3": 37.0}, "r²SCAN, a meta-GGA": {"k_mesh": "5×5×5, through Γ", "spin": "It was run without spin.", "outcome": "Each dopant gives 1 free electron to the host's conduction band, or 1.7×10²¹ cm⁻³.", "undoped_gap_eV": 1.787, "gap_change_eV": 0.006, "conduction_edge": {"shift_eV": -0.019, "weight_kept_percent": 96, "on_the_dopant_percent": 2.0}, "valence_edge": {"shift_eV": -0.025, "weight_kept_percent": 82, "on_the_dopant_percent": 5.9}, "free_electrons": {"with_the_dopant": {"fermi_level_above_the_conduction_edge_eV": 1.539, "fermi_level_above_the_valence_edge_eV": 3.332, "absorption_edge's_rise_eV": 1.781, "optical_mass_in_electron_masses": 0.473, "unscreened_plasma_energy_eV": 2.24}, "undoped_in_a_uniform_background": {"gap_change_eV": -0.012, "fermi_level_above_the_conduction_edge_eV": 1.587, "absorption_edge's_rise_eV": 1.812, "optical_mass_in_electron_masses": 0.453, "unscreened_plasma_energy_eV": 2.29}, "undoped_with_rigid_bands": {"fermi_level_above_the_conduction_edge_eV": 1.58, "absorption_edge's_rise_eV": 1.816, "optical_mass_in_electron_masses": 0.454, "optical_mass_by_axis": {"across c": 0.488, "along c": 0.398}, "unscreened_plasma_energy_eV": 2.29, "states_at_the_fermi_level_per_eV_cm3": 2.3e+21}, "rigid_bands'_change_with_spin_orbit_coupling": {"fermi_level's_depth_eV": -0.001, "optical_mass_percent": 0}}, "band_at_the_fermi_surface": {"slope_over_the_undoped_band's": 0.96, "with_only_the_seven_nearest_put_down_to_the_array": 0.96, "with_the_array's_own_slowing": 0.96, "weight_kept_percent": 93, "on_the_dopant_percent": 2.2, "mostly_in_its_shell": "p", "on_the_replaced_atom_when_undoped_percent": 1.5}, "scattering_potential_for_electrons_eV_ang3": 32.0}, "TASK, a meta-GGA made for band gaps": {"k_mesh": "5×5×5, through Γ", "spin": "It was run without spin.", "outcome": "Each dopant gives 1 free electron to the host's conduction band, or 1.7×10²¹ cm⁻³.", "undoped_gap_eV": 2.658, "gap_change_eV": -0.062, "conduction_edge": {"shift_eV": -0.077, "weight_kept_percent": 96, "on_the_dopant_percent": 1.9}, "valence_edge": {"shift_eV": -0.015, "weight_kept_percent": 81, "on_the_dopant_percent": 6.1, "split_between": [{"shift_eV": -0.539, "weight_percent": 7}, {"shift_eV": -0.015, "weight_percent": 81}]}, "free_electrons": {"with_the_dopant": {"fermi_level_above_the_conduction_edge_eV": 1.457, "fermi_level_above_the_valence_edge_eV": 4.052, "absorption_edge's_rise_eV": 1.635, "optical_mass_in_electron_masses": 0.479, "unscreened_plasma_energy_eV": 2.23}, "undoped_in_a_uniform_background": {"gap_change_eV": -0.03, "fermi_level_above_the_conduction_edge_eV": 1.505, "absorption_edge's_rise_eV": 1.716, "optical_mass_in_electron_masses": 0.456, "unscreened_plasma_energy_eV": 2.28}, "undoped_with_rigid_bands": {"fermi_level_above_the_conduction_edge_eV": 1.494, "absorption_edge's_rise_eV": 1.735, "optical_mass_in_electron_masses": 0.458, "optical_mass_by_axis": {"across c": 0.49, "along c": 0.406}, "unscreened_plasma_energy_eV": 2.28, "states_at_the_fermi_level_per_eV_cm3": 2.3e+21}}, "band_at_the_fermi_surface": {"slope_over_the_undoped_band's": 0.96, "with_only_the_seven_nearest_put_down_to_the_array": 0.96, "with_the_array's_own_slowing": 0.95, "weight_kept_percent": 93, "on_the_dopant_percent": 2.3, "mostly_in_its_shell": "p", "on_the_replaced_atom_when_undoped_percent": 1.5}, "scattering_potential_for_electrons_eV_ang3": 41.0}, "LAK, a meta-GGA made for gaps and bonding": {"k_mesh": "5×5×5, through Γ", "spin": "It was run without spin.", "outcome": "Each dopant gives 1 free electron to the host's conduction band, or 1.7×10²¹ cm⁻³.", "undoped_gap_eV": 2.191, "gap_change_eV": 0.017, "conduction_edge": {"shift_eV": -0.013, "weight_kept_percent": 96, "on_the_dopant_percent": 1.8}, "valence_edge": {"shift_eV": -0.03, "weight_kept_percent": 83, "on_the_dopant_percent": 5.1}, "free_electrons": {"with_the_dopant": {"fermi_level_above_the_conduction_edge_eV": 1.493, "fermi_level_above_the_valence_edge_eV": 3.702, "absorption_edge's_rise_eV": 1.747, "optical_mass_in_electron_masses": 0.474, "unscreened_plasma_energy_eV": 2.24}, "undoped_in_a_uniform_background": {"gap_change_eV": -0.004, "fermi_level_above_the_conduction_edge_eV": 1.542, "absorption_edge's_rise_eV": 1.775, "optical_mass_in_electron_masses": 0.453, "unscreened_plasma_energy_eV": 2.29}, "undoped_with_rigid_bands": {"fermi_level_above_the_conduction_edge_eV": 1.537, "absorption_edge's_rise_eV": 1.774, "optical_mass_in_electron_masses": 0.454, "optical_mass_by_axis": {"across c": 0.489, "along c": 0.397}, "unscreened_plasma_energy_eV": 2.29, "states_at_the_fermi_level_per_eV_cm3": 2.3e+21}}, "band_at_the_fermi_surface": {"slope_over_the_undoped_band's": 0.96, "with_only_the_seven_nearest_put_down_to_the_array": 0.96, "with_the_array's_own_slowing": 0.95, "weight_kept_percent": 93, "on_the_dopant_percent": 2.1, "mostly_in_its_shell": "p", "on_the_replaced_atom_when_undoped_percent": 1.4}, "scattering_potential_for_electrons_eV_ang3": 32.0}, "agreement": "The methods agree on the number of free carriers. At the undoped lattice the gap narrows in HSE06 and TASK, and changes by no more than 0.01 eV in r²SCAN, and widens in LAK. Against the rigid bands', the optical mass changes by no more than 8% in HSE06, r²SCAN, TASK and LAK."}, "run_times": ["PBEsol relaxation of a doped cell in VASP, 6 runs (72 atoms): 184 to 622 s each on 8 vCPUs (AMD EPYC, Intel Xeon).", "r²SCAN relaxation of a doped cell in VASP, 3 runs (72 atoms): 1,048 to 3,757 s each on 32 vCPUs (AMD EPYC, Intel Xeon).", "r²SCAN relaxation of a doped cell in VASP, 2 runs (48 atoms): 811 to 1,636 s each on 16 vCPUs (Intel Xeon).", "r²SCAN bands of the doped cell in VASP (48 atoms): 891 s on 32 vCPUs (AMD EPYC).", "r²SCAN stress of the doped cell in VASP (48 atoms): 1,379 s on 32 vCPUs (AMD EPYC).", "r²SCAN stress of the undoped cell in VASP (48 atoms): 475 s on 32 vCPUs (AMD EPYC).", "r²SCAN bands of the undoped cell in VASP (48 atoms): 468 s on 32 vCPUs (AMD EPYC).", "r²SCAN bands of the undoped cell with carriers in a uniform background in VASP (48 atoms): 519 s on 32 vCPUs (AMD EPYC).", "TASK bands of the doped cell in VASP (48 atoms): 626 s on 32 vCPUs (AMD EPYC).", "TASK bands of the undoped cell in VASP (48 atoms): 448 s on 32 vCPUs (AMD EPYC).", "TASK bands of the undoped cell with carriers in a uniform background in VASP (48 atoms): 723 s on 32 vCPUs (AMD EPYC).", "LAK bands of the doped cell in VASP (48 atoms): 612 s on 32 vCPUs (AMD EPYC).", "LAK bands of the undoped cell in VASP (48 atoms): 436 s on 32 vCPUs (AMD EPYC).", "LAK bands of the undoped cell with carriers in a uniform background in VASP (48 atoms): 501 s on 32 vCPUs (AMD EPYC).", "HSE06 bands of the doped cell in VASP (48 atoms): 3,100 s on 32 vCPUs (Intel Xeon).", "HSE06 bands of the undoped cell in VASP (48 atoms): 1,456 s on 32 vCPUs (Intel Xeon).", "HSE06 bands of the undoped cell with carriers in a uniform background in VASP (48 atoms): 2,995 s on 32 vCPUs (AMD EPYC)."]}